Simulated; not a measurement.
{"formula": "C13H14Cl2N2O2RuS", "space_group": "P-1", "property": "Mössbauer parameters", "of": {"nucleus": "99Ru"}, "method": {"name": "r²SCAN+rVV10", "program": "dft", "known_error": "In our tests its isomer shifts missed 11 measured ones by 0.06 mm/s on average, of a range of 1.9."}, "notes": ["The parameters are for atoms at rest. Velocities are for the γ ray of 89.4 keV. The coupling is eQVzz, for the excited level's tabulated quadrupole moment Q of +231 mb (Stone, IAEA, INDC(NDS)-0833, 2021).", "The isomer shift is against Ru metal, from the density at the nucleus by a straight line that is fitted to the measured shifts of 11 sites. Four of those are complex ions, which we calculated in salts of our own choice. We haven't compared this nucleus's calculated couplings with measured ones.", "Where the asymmetry is near 1, the signs and Vzz's axis say little.", "The remaining notes are on the crystal's structure and ground state.", "In a crystal of molecules, the gap in r²SCAN+rVV10 was typically 35 to 45% narrower than by G₀W₀ in our tests."], "structure": {"cell": {"a": 8.443, "b": 8.888, "c": 11.766, "alpha": 98.97, "beta": 95.79, "gamma": 114.81}, "sites": [["N", "2i", 0.0216, 0.2384, 0.2372], ["N", "2i", 0.318, 0.8427, 0.8836], ["H", "2i", -0.0249, 0.8598, 0.3774], ["H", "2i", 0.0092, 0.6848, 0.4138], ["H", "2i", 0.0489, 0.4703, 0.3212], ["H", "2i", 0.0552, 0.4204, 0.9822], ["H", "2i", 0.1209, 0.7925, 0.3075], ["H", "2i", 0.1643, 0.8802, 0.0838], ["H", "2i", 0.174, 0.1542, 0.4464], ["H", "2i", 0.3366, 0.1385, 0.147], ["H", "2i", 0.3721, 0.62, 0.3151], ["H", "2i", 0.3653, 0.5096, 0.9546], ["H", "2i", 0.3713, 0.1569, 0.3964], ["H", "2i", 0.3825, 0.2401, 0.5461], ["H", "2i", 0.4605, 0.2967, 0.8665], ["H", "2i", 0.5202, 0.4457, 0.2306], ["Ru", "2i", 0.2469, 0.8912, 0.7592], ["C", "2i", 0.0272, 0.8425, 0.0928], ["C", "2i", 0.0258, 0.0371, 0.8564], ["C", "2i", 0.0692, 0.8062, 0.3877], ["C", "2i", 0.0962, 0.1419, 0.1873], ["C", "2i", 0.0953, 0.3268, 0.9424], ["C", "2i", 0.1194, 0.4047, 0.2819], ["C", "2i", 0.2031, 0.0866, 0.8425], ["C", "2i", 0.2768, 0.2164, 0.1839], ["C", "2i", 0.2702, 0.3768, 0.9273], ["C", "2i", 0.2988, 0.4847, 0.2796], ["C", "2i", 0.2977, 0.1449, 0.4682], ["C", "2i", 0.3241, 0.2571, 0.878], ["C", "2i", 0.3789, 0.3883, 0.2306], ["O", "2i", 0.159, 0.9479, 0.6093], ["O", "2i", 0.3746, 0.807, 0.9634], ["S", "2i", 0.2531, 0.9435, 0.5018], ["Cl", "2i", 0.2557, 0.6484, 0.6237], ["Cl", "2i", 0.4575, 0.9282, 0.2602]], "relaxed_in": "r²SCAN+rVV10", "starting_structure": "a measured one from the Crystallography Open Database"}, "values": {"sites": {"Ru": {"isomer_shift_mm_per_s": -0.12, "quadrupole_coupling_mm_per_s": 0.99, "Vzz_1e21_V_per_m2": 12.8, "asymmetry": 0.87, "Vzz_axis": "towards a neighbouring N"}}}, "ground_state": {"method": "r²SCAN+rVV10", "program": "dft", "energy_above_hull_meV_per_atom": 301, "magnetic_order": "none"}, "notes_on_the_results": {"notes": ["By Löwdin's projections, Ru's d orbitals hold 6.63 electrons, and dxy + dx²−y² − (dxz + dyz)/2 − dz² is +0.72, with z along the axis of Vzz. These counts move charge from anions to cations, so they compare only between sites with like neighbours, and to about 0.03 electron. A positive imbalance makes Vzz more positive, but uneven p orbitals, which aren't counted, often outweigh it."]}, "run_times": {"this_property": ["r²SCAN+rVV10 single point with electric field gradients (70 atoms, 60 k-points): 64 s on 16 vCPUs (Intel Xeon).", "r²SCAN+rVV10 single point (70 atoms, 60 k-points): 3.1 min on 16 vCPUs (Intel Xeon).", "Together these used 67 vCPU-minutes."]}}